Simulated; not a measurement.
{"formula": "AlAs", "space_group": "F-43m", "property": "a dopant's or impurity's charge states, levels and formation energy", "of": {"defect": "B on As's site"}, "series": ["Guests on As's site in AlAs (F-43m)", "B on As's site in different crystals"], "results": {"r²SCAN": {"method": {"name": "r²SCAN supercell at one k-point, searched from several starting structures in PBEsol, corrected for its size, and set against HSE06's band edges, with the energies of the states that are stable or nearly so from a larger supercell of 128 atoms", "program": "VASP 6.6.1 for the supercells and the alignment of the band edges, and our DFT code for the host's permittivities, gap in HSE06 and competing phases, with our own scripts for the search, the relaxations and the size correction", "known_error": "As it's run here, against 16 measured levels of s and p elements on a site (12 in Si or Ge), this method was 0.09 eV off on average, or 7% of the gap (34% at worst), where guessing mid-gap is 31% off. That passed our mark. It gave no value for 2 more. The tests of the method as it's run here weren't blind: the calculation, and our rules for which values count, were refined after results on those cases had been seen, though nothing was fitted to them. Localised holes have come out as much as 0.8 eV too deep, which for Zn in Ga₂O₃ was 108% of the measured depth. Formation energies were checked only for 8 interstitial 3d metals in Si, and were 0.43 eV (16%) from measured ones on average, and mostly too low.", "formation_energies": "They are VASP's, all lowered by 0.02 eV, which is our DFT code's difference from it on single points at a charge of −2, each with its own elements. That is because VASP's PAW files here are lighter."}, "values": {"host_band_gap_in_HSE06_eV": 2.09, "stable_charges": [0, -1, -2], "further_charges_may_be_stable": true, "transition_levels": [{"charges": "0/-1", "above_valence_band_eV": null, "below_conduction_band_eV": null}, {"charges": "-1/-2", "rests_on": "the carrier's orbital in the distorted cell without it, which avoids self-interaction", "above_valence_band_eV": 0.98, "below_conduction_band_eV": 1.11, "kind": "hole localised at the defect"}], "formation_energy_with_fermi_level_at_valence_band_top_eV": {"0": 3.19, "-1": 3.35, "-2": 4.33}, "formation_energy_with_fermi_level_in_mid_gap_eV": 2.24, "growth_for_these_energies": {"favours_the_defect": "most", "chemical_potentials_from_elements_at_0_K_eV": {"B": -0.09, "As": -1.25}, "in_equilibrium_with": ["elemental Al", "solid Al₂₃B₅₀ from the Materials Project"]}, "unpaired_electrons": {"0": 2, "-1": 1, "-2": 0}}, "bader_charges": {"method": "Bader's partition of r²SCAN's density in our DFT code, on VASP's structures and spins, in units of e. They are usually much smaller than formal charges.", "by_the_cell's_charge": {"0": {"guest": -2.48, "atom_that_it_replaces": -2.11, "nearest_neighbours": [{"element": "Al", "count": 4, "mean_charge": 2.03, "in_the_perfect_crystal": 2.11}]}, "−2": {"guest": -3.02, "atom_that_it_replaces": -2.11, "nearest_neighbours": [{"element": "Al", "count": 4, "mean_charge": 2.03, "in_the_perfect_crystal": 2.11}]}}}, "second_code": {"method": "Our DFT code repeated the stable states in r²SCAN as single points on VASP's structures and spins, with its own PAW files and its own energies of the elements. It then searched each for a lower electronic state, with the spin free and the atoms held. The structures, the band edges, any change in a larger supercell and any hydrogen-like estimate are taken from the first calculation, so those aren't checked. For a localised carrier only the closed shell at its structure was repeated, since its energy is taken from that.", "levels_above_valence_band": {"(−1/−2)": {"VASP_eV": 0.98, "dft_eV": 0.96, "difference_as_percent_of_the_gap": -0.7}}, "formation_energy_from_the_elements_in_mid_gap": {"VASP_eV": 3.41, "dft_eV": 3.39, "difference_as_percent": -0.6}, "search_by_charge": {"0": "It found no state more than 0.05 eV lower.", "−2": "It found no state more than 0.05 eV lower."}}}, "HSE06": {"method": {"name": "HSE06 supercell at one k-point, with the atoms relaxed from where r²SCAN left them after a search in PBEsol, and corrected for its size, with r²SCAN's changes of energy in a larger supercell of 128 atoms", "program": "Our DFT code, after the semilocal runs in VASP 6.6.1, with our own scripts for the search, the relaxations and the size correction", "known_error": "As it's run here, against 18 measured levels of s and p elements on a site (13 in Si or Ge), this method was 0.08 eV off on average, or 9% of the gap (36% at worst), and mostly too high, where guessing mid-gap is 32% off. That passed our mark. The tests of the method as it's run here weren't blind: the calculation, and our rules for which values count, were refined after results on those cases had been seen, though nothing was fitted to them. It usually binds a localised hole less deeply than the study in r²SCAN does."}, "values": {"host_band_gap_eV": 2.09, "stable_charges": [0, -1, -2], "further_charges_may_be_stable": true, "transition_levels": [{"charges": "0/-1", "above_valence_band_eV": 0.35, "below_conduction_band_eV": 1.74}, {"charges": "-1/-2", "above_valence_band_eV": 0.81, "below_conduction_band_eV": 1.28}]}}, "DD-RSH-CAM": {"method": {"name": "DD-RSH-CAM supercell at one k-point, with the atoms relaxed from where r²SCAN left them after a search in PBEsol, and corrected for its size, with r²SCAN's changes of energy in a larger supercell of 128 atoms", "program": "Our DFT code, after the semilocal runs in VASP 6.6.1, with our own scripts for the search, the relaxations and the size correction", "known_error": "As it's run here, against 16 measured levels of s and p elements on a site (13 in Si or Ge), this method was 0.10 eV off on average, or 10% of the gap (42% at worst), and mostly too high, where guessing mid-gap is 31% off. That passed our mark. It gave no value for 2 more. The tests of the method as it's run here weren't blind: the calculation, and our rules for which values count, were refined after results on those cases had been seen, though nothing was fitted to them. Localised holes have come out over 1 eV too deep, which for Li in MgO is over 150% of the measured depth."}, "values": {"host_band_gap_eV": 2.23, "stable_charges": [0, -1, -2], "further_charges_may_be_stable": true, "transition_levels": [{"charges": "0/-1", "above_valence_band_eV": 0.47, "below_conduction_band_eV": 1.77}, {"charges": "-1/-2", "above_valence_band_eV": 0.92, "below_conduction_band_eV": 1.32}]}}}, "formation_energy_from_the_elements_in_mid_gap": {"about": "The guest comes from its element at 0 K, and any atom that it replaces returns to its own, so no compound limits their chemical potentials. The Fermi level is in the middle of HSE06's gap, and each method has its own lowest charge there. The elements have r²SCAN's structures and magnetic orders in each method, but for weak moments and moves worth under 0.05 eV, and any change that r²SCAN found in a larger supercell is added in each. Unless it's noted otherwise, the r²SCAN and rev-vdW-DF2 values are VASP's, shifted by our DFT code's difference from it on single points in r²SCAN. The HSE06 value comes from the same code and supercells as its levels, with no dispersion forces. The rev-vdW-DF2 value comes from single points in VASP on r²SCAN's structures and spins, at each charge within 0.5 eV of the lowest in r²SCAN. HSE06's and rev-vdW-DF2's formation energies haven't been checked against measurements.", "r²SCAN": {"program": "VASP, shifted towards our DFT code", "charge": -2, "energy_eV": 3.39}, "HSE06": {"program": "our DFT code", "charge": -2, "energy_eV": 3.38, "by_charge_with_fermi_level_at_valence_band_top_eV": {"0": 4.31, "−1": 4.66, "−2": 5.46}}, "rev-vdW-DF2": {"program": "VASP, shifted towards our DFT code", "charge": -2, "energy_eV": 2.87}, "agreement": {"on_the_sign": "they agree", "spread_as_percent_of_the_mean_size": 16}}, "explaining_quantities": {"about": "These are for the first supercell, and the charges that came out stable, except those whose energy is only an estimate. Each functional relaxes from the last one's structure, and stops once it's predicted to gain under 8 meV more (16 in r²SCAN, after its first step), so distances may be a few hundredths of an Å off its own minimum, or still the last one's. One k-point can split bonds that should be equal, by as much as 6% for a soft centre in a narrow gap, and so a splitting of that size doesn't show a real distortion. A guest's move off its site may be false too. Orbitals are Kohn–Sham ones at the supercell's one k-point, which misses the band edges, and count from that functional's own valence-band top with no correction for the cell's charge, so they aren't transition levels. The nearest atoms needn't all be bonded.", "host_band_edges_on_r²SCAN's_structure_with_the_mean_potentials_aligned": {"r²SCAN": {"valence_band_top_eV": 0.0, "conduction_band_bottom_eV": 1.81}, "HSE06": {"valence_band_top_eV": -0.24, "conduction_band_bottom_eV": 1.85}}, "host_static_permittivity_in_r²SCAN_principal_values": [10.2, 10.2, 10.2], "r²SCAN": {"moments_and_shares": "within VASP's atomic spheres", "nearest_atoms_of_the_replaced_atom_Å": {"Al": [2.46, 2.46, 2.46, 2.46]}, "by_charge": {"0": {"nearest_atoms_Å": {"Al": [2.15, 2.17, 2.18, 2.19]}, "guest_off_its_site_Å": 0.03, "largest_move_of_a_host_atom_Å": 0.32, "the_cell's_moment_μB": 2, "moment_on_the_guest_μB": 0.32, "highest_filled_orbital": {"eV": 0.04, "percent_on_the_guest": 6}, "lowest_empty_orbital": {"eV": 0.23, "percent_on_the_guest": 14}}, "-1": {"nearest_atoms_Å": {"Al": [2.13, 2.13, 2.17, 2.18]}, "guest_off_its_site_Å": 0.07, "largest_move_of_a_host_atom_Å": 0.35, "percent_of_the_trapped_carrier_on_the_guest": 31}, "-2": {"nearest_atoms_Å": {"Al": [2.08, 2.08, 2.09, 2.09]}, "guest_off_its_site_Å": 0.02, "largest_move_of_a_host_atom_Å": 0.39, "the_cell's_moment_μB": 0, "highest_filled_orbital": {"eV": 0.29, "percent_on_the_guest": 19}, "lowest_empty_orbital": {"eV": 2.42, "percent_on_the_guest": 0}}}}, "HSE06": {"moments_and_shares": "Hirshfeld's and Voronoi's, in our DFT code", "nearest_atoms_of_the_replaced_atom_Å": {"Al": [2.46, 2.46, 2.46, 2.46]}, "by_charge": {"0": {"nearest_atoms_Å": {"Al": [2.13, 2.13, 2.26, 2.27]}, "guest_off_its_site_Å": 0.15, "largest_move_of_a_host_atom_Å": 0.36, "the_cell's_moment_μB": 0, "highest_filled_orbital": {"eV": -0.26, "percent_on_the_guest": 8}, "lowest_empty_orbital": {"eV": 0.56, "percent_on_the_guest": 25}}, "-1": {"no_atom_moved_in_this_functional": true, "nearest_atoms_Å": {"Al": [2.13, 2.13, 2.17, 2.18]}, "guest_off_its_site_Å": 0.07, "largest_move_of_a_host_atom_Å": 0.35, "the_cell's_moment_μB": 1, "moment_on_the_guest_μB": 0.32, "highest_filled_orbital": {"eV": 0.02, "percent_on_the_guest": 6}, "lowest_empty_orbital": {"eV": 0.89, "percent_on_the_guest": 29}}, "-2": {"nearest_atoms_Å": {"Al": [2.08, 2.08, 2.09, 2.09]}, "guest_off_its_site_Å": 0.03, "largest_move_of_a_host_atom_Å": 0.39, "the_cell's_moment_μB": 0, "highest_filled_orbital": {"eV": 0.18, "percent_on_the_guest": 15}, "lowest_empty_orbital": {"eV": 2.71, "percent_on_the_guest": 1}}}}, "DD-RSH-CAM": {"moments_and_shares": "Hirshfeld's and Voronoi's, in our DFT code", "nearest_atoms_of_the_replaced_atom_Å": {"Al": [2.46, 2.46, 2.46, 2.46]}, "by_charge": {"0": {"nearest_atoms_Å": {"Al": [2.13, 2.13, 2.26, 2.27]}, "guest_off_its_site_Å": 0.16, "largest_move_of_a_host_atom_Å": 0.36, "the_cell's_moment_μB": 0, "highest_filled_orbital": {"eV": -0.26, "percent_on_the_guest": 8}, "lowest_empty_orbital": {"eV": 0.77, "percent_on_the_guest": 25}}, "-1": {"no_atom_moved_in_this_functional": true, "nearest_atoms_Å": {"Al": [2.13, 2.13, 2.17, 2.18]}, "guest_off_its_site_Å": 0.07, "largest_move_of_a_host_atom_Å": 0.35, "the_cell's_moment_μB": 1, "moment_on_the_guest_μB": 0.31, "highest_filled_orbital": {"eV": 0.03, "percent_on_the_guest": 7}, "lowest_empty_orbital": {"eV": 1.08, "percent_on_the_guest": 29}}, "-2": {"nearest_atoms_Å": {"Al": [2.08, 2.08, 2.09, 2.09]}, "guest_off_its_site_Å": 0.03, "largest_move_of_a_host_atom_Å": 0.39, "the_cell's_moment_μB": 0, "highest_filled_orbital": {"eV": 0.19, "percent_on_the_guest": 15}, "lowest_empty_orbital": {"eV": 2.85, "percent_on_the_guest": 1}}}}}, "structure": {"host": {"relaxed_in": "r²SCAN", "relaxed_by": "our DFT code", "cell": {"a": 5.679}, "sites": [["Al", "4a", 0, 0, 0], ["As", "4c", 0.25, 0.25, 0.25]], "starting_structure": "a measured one from the Crystallography Open Database"}, "defect_in_r²SCAN": {"supercell_vectors_Å": [[-8.518, 0.0, 8.518], [0.0, 8.518, 8.518], [-8.518, 8.518, 0.0]], "the_16_nearest_atoms_from_the_guest_by_charge_Å": {"0": [["Al", 1.28, -1.15, 1.27], ["Al", -1.3, -1.13, -1.33], ["Al", -1.31, 1.21, 1.26], ["Al", 1.26, 1.2, -1.33], ["As", 0.01, -2.78, 2.78], ["As", -0.04, 2.79, 2.78], ["As", 2.8, -2.78, 0.0], ["As", -2.81, -2.77, -0.05], ["As", 2.78, 2.79, -0.05], ["As", -0.03, -2.77, -2.83], ["As", -2.82, 2.8, 0.0], ["As", 0.01, 2.8, -2.83], ["As", 2.83, 0.03, 2.82], ["As", -2.85, -0.01, 2.82], ["As", 2.83, -0.01, -2.86], ["As", -2.85, 0.03, -2.87]], "-1": [["Al", -1.23, -1.2, -1.25], ["Al", 1.24, -1.2, 1.24], ["Al", -1.17, 1.38, 1.19], ["Al", 1.2, 1.38, -1.2], ["As", -2.77, 0.09, 2.78], ["As", -2.81, -2.75, -0.02], ["As", 0.02, -2.76, 2.81], ["As", 2.78, 0.09, -2.78], ["As", 2.82, -2.75, 0.02], ["As", -0.01, -2.76, -2.82], ["As", -2.8, 0.02, -2.81], ["As", 2.81, 0.02, 2.8], ["As", -2.79, 2.88, 0.01], ["As", 2.81, 2.88, -0.01], ["As", 0.0, 2.89, 2.8], ["As", 0.01, 2.88, -2.81]], "-2": [["Al", -1.21, 1.18, 1.22], ["Al", 1.22, 1.18, -1.21], ["Al", -1.19, -1.23, -1.19], ["Al", 1.2, -1.23, 1.19], ["As", 0.04, 2.78, -2.8], ["As", -2.8, 2.78, 0.04], ["As", -2.79, -0.06, -2.79], ["As", -0.03, 2.78, 2.81], ["As", 2.81, 2.78, -0.03], ["As", 2.8, -0.05, 2.8], ["As", -2.81, 0.0, 2.81], ["As", 2.81, 0.0, -2.81], ["As", -0.01, -2.83, -2.8], ["As", 0.02, -2.82, 2.81], ["As", -2.8, -2.83, -0.01], ["As", 2.81, -2.83, 0.02]]}}}, "notes": {"on all the methods": ["Charges from 0 to −2 were calculated, in a supercell of 54 atoms whose images lie 12.0 Å apart. There, at one mean-value k-point, away from Γ, VASP relaxed 29 defect structures with PBEsol, and then, with r²SCAN, the best at each charge that the defect held. A relaxation stops, often at its first step in the second functional, once it is predicted to gain under 4 meV more in the first or 8 meV in the second (16 after its first step), and that gain is counted. One that runs out of steps may have up to 50 meV left. The size correction (after Kumagai and Oba) uses a static permittivity of 10.3. Of the structures in PBEsol, 20 began from random distortions, at charges of 0, −1 and −2. Where PBEsol left other forms near the best there, the lowest few were relaxed in r²SCAN too. That stage found no clearly lower state that is counted.", "No run was made at a positive charge, since the search stops where PBEsol shows no level of the defect's own for more holes, so such a state isn't ruled out.", "Only the nearest neighbours are listed, so longer bonds may be left out.", "Every value leaves out spin–orbit coupling, which in r²SCAN narrows the host's gap by 0.09 eV (5%).", "The host was relaxed with its symmetry kept. On a coarser k-mesh that both codes took, VASP's gap with the supercell's PAW files differs from our DFT code's in HSE06 by +0.011 eV (+0.5%), and in DD-RSH-CAM by +0.055 eV (+2.5%). The conduction-band bottom is set by our DFT code's gap, so depths below it from VASP's cells would change by as much against VASP's own.", "DD-RSH-CAM's share of exact exchange comes from the electronic permittivity in r²SCAN, and wasn't made self-consistent. Fitted to the screening in the random-phase approximation on r²SCAN's bands, its inverse range is 1.19 Å⁻¹.", "The search can still miss a lower structure. In 91 settled defects of a random sample, twelve further random starting structures at each charge that they held lowered the least energy at some Fermi level by over 0.1 eV in 11, in r²SCAN's first supercell. The median of those falls was 0.4 eV (17% of the gap), and the largest 1.9 eV. Counting unstable charges too, 27 of 424 states fell by over 0.1 eV. This record's values include no such further random structures.", "To scale any error here, 0.1 eV is 4.8% of this crystal's gap in HSE06. The tests and other runs of ours that the methods' notes cite mostly used earlier builds of the programs."], "on r²SCAN": ["Aligned by the mean electrostatic potential, HSE06's valence-band top lies 0.24 eV below r²SCAN's, and its conduction-band bottom 0.05 eV above r²SCAN's, whose gap is 1.81 eV with the supercell's settings. Unless it is said below, a deep level stays put while those edges move, so its depth changes by that edge's shift.", "With r²SCAN, VASP also relaxed the states that are stable or nearly so in a larger supercell, of 128 atoms whose images lie 16.1 Å apart, and corrected them likewise. That changed their energies by +0.02 eV at 0, +0.03 eV at −1, +0.06 eV at −1 with the hole trapped and −0.05 eV at −2. The results include those changes, while the structures are the first cell's. Any other charge takes the change of the nearest one that was repeated without a trapped carrier. Counting from the valence-band top, the first cell alone gave (0/−1) unsettled at 0.12 eV; (−1/−2) at 1.09 eV. A still larger cell might move (−1/−2) by up to as much again, either way.", "The level (0/−1) isn't settled, since if the localised hole comes out too deep, it comes out too near the valence band. The crossing (0/−2) doesn't depend on that, and lies 0.57 eV above the valence-band top. At the level (−1/−2) the hole is localised on a single B (one with 4 Al neighbours). Its energy is taken from the orbital that it empties, in the distorted cell with that orbital filled, since r²SCAN would spread it out, and moves with the valence-band top from r²SCAN to HSE06. At a charge of 0 the hole has a wide orbital made of the band's own states, so that hole's energy is counted from the valence-band top, and moves with it from r²SCAN to HSE06.", "At a charge of −2, it has 4 Al at 2.08 Å, where As had 4 Al at 2.46 Å. At a charge of 0, with two unpaired electrons and 30% of the atoms' spin on one B, it has 4 Al at 2.15 to 2.19 Å, where As had 4 Al at 2.46 Å. At a charge of −1 the defect has the localised hole. 31% of its orbital is on one B, with 24% in all on two As and 17% in all on two Al nearby. The B's 4 bonds to Al, of 2.08 Å, lengthen by between 0.04 and 0.10 Å.", "The following capture's numbers are only for information, and aren't settled, since the carrier is loosely trapped, and in an earlier test in GaN such a one's emission came out 0.8 eV too low, or 23% of its gap. At a charge of −1 the defect can capture an electron from the conduction-band bottom, which frees 1.11 eV. The atoms then move, by 1.7 amu^½ Å in mass-weighted distance, and give 0.31 eV to phonons, so the emission peaks at 0.80 eV. That relaxation includes its change of +0.01 eV from the first supercell to the larger one in r²SCAN, since that cell changed the two charges' energies unequally. Of the first supercell's 0.30 eV, 0.06 eV is the correction for the cell's size, mostly for the ions' polarisation beyond it. The motion and its forces are only those within the cell. By the forces that set off that motion, the phonons' mean energy is 45 meV, and so the Huang–Rhys factor is 6.9. That makes the band 0.28 eV wide at half its height in the cold, and 0.33 eV at 300 K. The two states' parabolas cross 0.52 eV up, which is the classical barrier to capture without light. Any error in HSE06's gap passes into these energies.", "These numbers aren't settled, and are only for information. Counted from the valence-band top, the runs put the level (0/−1) at 0.16 eV.", "In GaN, two holes that spread as far over their neighbours as this one still came out about 0.2 eV too deep, or 6% of its gap, in the larger supercell.", "The chemical potentials rest on energies at 0 K in r²SCAN, by our DFT code, of the elements, the host and any competing phases, each relaxed within its symmetry and searched for lower magnetic states in small cells. Those phases were picked from lists of known and predicted crystals by earlier calculations and learned potentials' estimates, so one may have been missed. Unmeasured cells that seem to be only the host with a little of the guest weren't counted.", "The potentials depend on a compound of which our lists have no measured structure. If it isn't really so stable, the defect would usually cost less."], "on HSE06": ["Our DFT code then relaxed the perfect cell and five of the defect's structures in HSE06, on the same lattice. The perfect cell's atoms hardly moved. The valence-band top is the perfect cell's highest level, moved by HSE06's step from its k-point to the true top, and the gap of 2.1 eV is HSE06's by our DFT code.", "At each structure's end our DFT code searched for a lower electronic state, with the net spin free. The atoms were held in that search, so it can miss a state that is lower only once they have moved. For the states that count it found none more than 0.03 eV lower.", "With r²SCAN, VASP also relaxed the states that are stable or nearly so in a larger supercell, of 128 atoms whose images lie 16.1 Å apart, and corrected them likewise. That changed their energies by +0.02 eV at 0, +0.06 eV at −1 and −0.05 eV at −2. HSE06 wasn't run in that cell, and its energies at those charges are given the same changes. A still larger cell might move a level by up to as much again, either way. Any other charge takes the change of the nearest one that was repeated without a trapped carrier. Where its own hole is spread and not trapped, that state takes the change of the one without it.", "No positive state was found to be stable in the gap.", "Counting from the valence-band top, the study from r²SCAN's energies, in the same gap, has (0/−1) unsettled at 0.16 eV; (−1/−2) at 0.98 eV. That study's energy at a charge of −1 isn't plain r²SCAN's, whose self-interaction tends to spread a carrier. The trapped hole's energy is taken from its orbital, as calculated in the same structure without that carrier.", "At a charge of −2, it has 4 Al at 2.08 Å, where As had 4 Al at 2.46 Å. At a charge of −1, with one unpaired electron and 32% of the atoms' spin on one B, it has 4 Al at 2.13 to 2.18 Å, where As had 4 Al at 2.46 Å. At a charge of 0, it has 4 Al at 2.13 to 2.27 Å, where As had 4 Al at 2.46 Å.", "The defect's own relaxation in HSE06 gained 0.06 eV at 0, 0.00 eV at −1 and 0.01 eV at −2. With self-interaction taken out, the study in r²SCAN traps a hole 0.98 eV from the valence-band top, at a charge of −1. Methods can differ by half an eV or more on such a carrier, even on one structure.", "The atoms then move, by 1.8 amu^½ Å in mass-weighted distance, and give 0.33 eV to phonons, so the emission peaks at 0.95 eV. That relaxation includes its change of +0.01 eV from the first supercell to the larger one in r²SCAN, since that cell changed the two charges' energies unequally. Of the first supercell's 0.32 eV, 0.07 eV is the correction for the cell's size, mostly for the ions' polarisation beyond it. The motion and its forces are only those within the cell. By the forces that set off that motion, the phonons' mean energy is 45 meV, and so the Huang–Rhys factor is 7.2. That makes the band 0.29 eV wide at half its height in the cold, and 0.34 eV at 300 K. The two states' parabolas cross 0.69 eV up, which is the classical barrier to capture without light. Any error in HSE06's gap passes into these energies. Stiff modes rule the phonons' mean energy, so the Huang–Rhys factor is a lower bound. This hybrid's light, as it's calculated here, wasn't checked against measurement."], "on DD-RSH-CAM": ["Our DFT code then relaxed the perfect cell and five of the defect's structures in DD-RSH-CAM, on the same lattice. The perfect cell's atoms hardly moved. The valence-band top is the perfect cell's highest level, moved by DD-RSH-CAM's step from its k-point to the true top, and the gap of 2.2 eV is DD-RSH-CAM's by our DFT code. DD-RSH-CAM's share of exact exchange falls from 100% at short range to 12% at long range, which is the inverse of the crystal's electronic permittivity, and is half way between at 0.4 Å.", "At each structure's end our DFT code searched for a lower electronic state, with the net spin free. The atoms were held in that search, so it can miss a state that is lower only once they have moved. For the states that count it found none more than 0.03 eV lower.", "With r²SCAN, VASP also relaxed the states that are stable or nearly so in a larger supercell, of 128 atoms whose images lie 16.1 Å apart, and corrected them likewise. That changed their energies by +0.02 eV at 0, +0.06 eV at −1 and −0.05 eV at −2. DD-RSH-CAM wasn't run in that cell, and its energies at those charges are given the same changes. A still larger cell might move a level by up to as much again, either way. Any other charge takes the change of the nearest one that was repeated without a trapped carrier. Where its own hole is spread and not trapped, that state takes the change of the one without it.", "No positive state was found to be stable in the gap.", "Counting from the valence-band top, the study from r²SCAN's energies, in HSE06's gap of 2.1 eV, has (0/−1) unsettled at 0.16 eV; (−1/−2) at 0.98 eV. That puts (−1/−2) 1.11 eV below HSE06's conduction-band bottom. That study's energy at a charge of −1 isn't plain r²SCAN's, whose self-interaction tends to spread a carrier. The trapped hole's energy is taken from its orbital, as calculated in the same structure without that carrier.", "At a charge of −2, it has 4 Al at 2.09 Å, where As had 4 Al at 2.46 Å. At a charge of −1, with one unpaired electron and 31% of the atoms' spin on one B, it has 4 Al at 2.13 to 2.18 Å, where As had 4 Al at 2.46 Å. At a charge of 0, it has 4 Al at 2.13 to 2.27 Å, where As had 4 Al at 2.46 Å.", "The defect's own relaxation in DD-RSH-CAM gained 0.06 eV at 0, 0.00 eV at −1 and 0.01 eV at −2. With self-interaction taken out, the study in r²SCAN traps a hole 0.98 eV from the valence-band top, at a charge of −1. Methods can differ by half an eV or more on such a carrier, even on one structure.", "The atoms then move, by 1.8 amu^½ Å in mass-weighted distance, and give 0.32 eV to phonons, so the emission peaks at 0.99 eV. That relaxation includes its change of +0.01 eV from the first supercell to the larger one in r²SCAN, since that cell changed the two charges' energies unequally. Of the first supercell's 0.31 eV, 0.07 eV is the correction for the cell's size, mostly for the ions' polarisation beyond it. The motion and its forces are only those within the cell. By the forces that set off that motion, the phonons' mean energy is 45 meV, and so the Huang–Rhys factor is 7.1. That makes the band 0.28 eV wide at half its height in the cold, and 0.34 eV at 300 K. The two states' parabolas cross 0.77 eV up, which is the classical barrier to capture without light. Any error in DD-RSH-CAM's gap passes into these energies. Stiff modes rule the phonons' mean energy, so the Huang–Rhys factor is a lower bound. This hybrid's light, as it's calculated here, wasn't checked against measurement."]}, "run_times": ["HSE06 single point, with a search for lower states, in our DFT code, 2 runs (54 atoms): 89 to 133 s each on 8 vCPUs (AMD EPYC, Intel Xeon).", "HSE06 relaxation, with a search for lower states, in our DFT code, 6 runs (54 atoms): 56 to 740 s each on 8 vCPUs (AMD EPYC, Intel Xeon).", "HSE06 band edges of the host in our DFT code (2 atoms): 4 s on 16 vCPUs (AMD EPYC).", "DD-RSH-CAM single point, with a search for lower states, in our DFT code, 2 runs (54 atoms): 73 to 137 s each on 8 vCPUs (AMD EPYC).", "DD-RSH-CAM relaxation, with a search for lower states, in our DFT code, 6 runs (54 atoms): 70 to 1,669 s each on 8 vCPUs (AMD EPYC, Intel Xeon).", "DD-RSH-CAM band edges of the host in our DFT code (2 atoms): 8 s on 16 vCPUs (AMD EPYC).", "HSE06 single point of a reference in our DFT code, 2 runs (2 to 12 atoms): 18 to 28 s each on 8 vCPUs (AMD EPYC).", "r²SCAN single point, with a search for lower states, in our DFT code, 4 runs (54 atoms): 31 to 200 s each on 8 vCPUs (AMD EPYC, Intel Xeon).", "r²SCAN single point of a reference in our DFT code, 2 runs (2 to 12 atoms): 3 to 5 s each on 8 vCPUs (AMD EPYC)."]}